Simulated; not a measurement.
{"formula": "SrRhCuZn", "space_group": "R3m", "property": "electric field gradients and quadrupole couplings", "method": {"name": "r²SCAN", "program": "dft", "known_error": "In our tests on 74 crystals, 83 quadrupole couplings of various elements lay typically 10% from the measured ones, and within 25% four times in five, though small ones can be far off."}, "notes": ["The gradients are for atoms at rest. Vzz is the tensor's principal value of largest size. A coupling is the size of eQVzz/h, for the isotope's tabulated quadrupole moment Q (Stone, IAEA, INDC(NDS)-0833, 2021)."], "caution": "Some of these results are doubtful; see the notes after them.", "values": {"sites": {"Sr": {"Vzz_1e21_V_per_m2": -9.39, "asymmetry": 0.0, "isotope": "87Sr", "quadrupole_coupling_size_MHz": 69.2, "highest_NQR_line_MHz": 11.5}, "Rh": {"Vzz_1e21_V_per_m2": 6.16, "asymmetry": 0.0}, "Cu": {"Vzz_1e21_V_per_m2": 6.7, "asymmetry": 0.0, "Vzz_axis": "along c", "isotope": "63Cu", "quadrupole_coupling_size_MHz": 35.6, "highest_NQR_line_MHz": 17.8}, "Zn": {"Vzz_1e21_V_per_m2": 8.17, "asymmetry": 0.0, "isotope": "67Zn", "quadrupole_coupling_size_MHz": 24.1, "highest_NQR_line_MHz": 7.23}}}, "structure": {"cell": {"a": 4.299, "c": 15.722}, "sites": [["Sr", "3a", 0, 0, 0], ["Rh", "3a", 0, 0, 0.1902], ["Cu", "3a", 0, 0, 0.813], ["Zn", "3a", 0, 0, 0.5044]], "relaxed_in": "r²SCAN", "starting_structure": "a calculated one from the Alexandria database"}, "ground_state": {"method": "r²SCAN", "program": "dft", "energy_above_hull_meV_per_atom": 12, "magnetic_order": "none"}, "notes_on_the_results": {"notes": ["By Löwdin's projections, Cu's d orbitals hold 9.77 electrons, and dxy + dx²−y² − (dxz + dyz)/2 − dz² is −0.02, with z along the axis of Vzz. These counts move charge from anions to cations, so they compare only between sites with like neighbours, and to about 0.03 electron. A positive imbalance makes Vzz more positive, but uneven p orbitals, which aren't counted, often outweigh it.", "At Sr, Rh and Zn, a coarser mesh of k-points may change the gradient by up to a quarter, or by 0.04 × 10²¹ V/m² where it is small."]}, "run_times": {"this_property": ["r²SCAN single point with electric field gradients, 2 runs (4 atoms): 16 s (5,400 k-points) and 40 s (16,000 k-points) on 16 vCPUs (AMD EPYC).", "r²SCAN single point (4 atoms, 2,560 k-points): 41 s on 4 vCPUs (AMD EPYC).", "Together these used 18 vCPU-minutes."]}}